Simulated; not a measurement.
{"formula": "Ti2Ni9Sn", "space_group": "P4/mmm", "property": "Bader charges", "method": {"name": "r²SCAN, with Bader's analysis of the density", "program": "our DFT code", "known_error": "In our tests on over 100 crystals, our DFT code's and VASP's mean charges of an element differed by 0.01 e in the median, and by about 0.3 e at most, in perchlorates, where our DFT code's match a calculation with all the electrons."}, "notes": ["Sites are numbered by element in the order of the structure's list, and are given only where an element's atoms differ by 0.05 e or more.", "A Bader charge is not an oxidation state: in a salt it's usually smaller, and in an alloy it also counts how the atoms share the space.", "Our own script averages the atoms' charges, and gives any maximum of the density on a bond between two like atoms of a non-metal or metalloid to those atoms.", "Electrons between the atoms, as in an electride, count as an atom's unless the density has a maximum there.", "The values leave out spin–orbit coupling."], "values": {"mean_charges_e": {"Ti": 1.46, "Ni": -0.39, "Sn": 0.57}, "charges_of_unlike_sites_e": {"Ni1": -0.24, "Ni2": -0.5, "Ni3": -0.45, "Ni4": -0.34}, "mean_basin_volumes_Å3": {"Ti": 8.9, "Ni": 12.1, "Sn": 14.6}}, "structure": {"cell": {"a": 3.614, "c": 10.812}, "sites": [["Ti", "2g", 0, 0, 0.3368], ["Ni", "1c", 0.5, 0.5, 0], ["Ni", "2e", 0, 0.5, 0.5], ["Ni", "2h", 0.5, 0.5, 0.3366], ["Ni", "4i", 0, 0.5, 0.1759], ["Sn", "1a", 0, 0, 0]], "relaxed_in": "r²SCAN", "starting_structure": "a calculated one from the Alexandria database"}, "ground_state": {"method": "r²SCAN", "program": "our DFT code", "energy_above_hull_meV_per_atom": 4, "magnetic_order": "none"}, "run_times": {"this_property": ["Our DFT code, r²SCAN single point with Bader charges (12 atoms, 588 k-points): 48 s on 4 vCPUs (AMD EPYC)."]}}